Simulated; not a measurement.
{"formula": "C6H4CuN5", "space_group": "P-1", "property": "surface energy and band edges", "of": {"face": "(0 0 1)", "termination": "half a plane of H, with N at 0.36 Å, C at 0.75 Å, H at 0.89 Å, C at 1.25 Å, C at 2.03 Å, half a plane of H at 2.31 Å and C at 2.54 Å beneath it as cut"}, "method": {"name": "r²SCAN+rVV10 on a slab", "program": "dft"}, "notes": ["The cut isn't flat, but goes round some atoms.", "The cut breaks 4.6 Cu–N (2.05 Å) bonds per nm², for the two new faces together.", "The slab is bare and stoichiometric. A learned potential (PET-OMat) chose its cut and starting positions, from which r²SCAN+rVV10 relaxed it, with its middle held.", "The remaining notes are on the crystal's structure and ground state.", "The gap in r²SCAN+rVV10 is typically 20 to 30% too narrow, by our tests."], "caution": "Some of these results are doubtful; see the notes after them.", "structure": {"cell": {"a": 5.751, "b": 7.613, "c": 7.973, "alpha": 69.9, "beta": 76.37, "gamma": 84.86}, "sites": [["Cu", "2i", 0.2261, 0.3663, 0.1181], ["C", "2i", 0.0476, 0.0711, 0.6925], ["C", "2i", 0.1393, 0.6389, 0.5525], ["C", "2i", 0.1613, 0.9103, 0.806], ["C", "2i", 0.1756, 0.1623, 0.515], ["C", "2i", 0.1838, 0.8676, 0.2534], ["C", "2i", 0.2767, 0.7186, 0.3782], ["N", "2i", 0.0575, 0.7464, 0.9158], ["N", "2i", 0.0844, 0.302, 0.3933], ["N", "2i", 0.2382, 0.6358, 0.9742], ["N", "2i", 0.3962, 0.9031, 0.796], ["N", "2i", 0.4408, 0.7314, 0.9016], ["H", "2i", 0.2063, 0.5242, 0.6554], ["H", "2i", 0.2895, 0.9358, 0.1178], ["H", "2i", 0.3541, 0.1151, 0.4669], ["H", "2i", 0.4556, 0.6665, 0.3396]], "relaxed_in": "r²SCAN+rVV10", "starting_structure": "a measured one from the Crystallography Open Database", "slab": {"atoms": 64, "thickness_A": 14.6, "surface_cell": {"a": 5.75, "b": 7.61, "gamma": 84.9}}}, "values": {"surface_energy_J_per_m2": null, "ionisation_energy_eV": null, "electron_affinity_eV": null}, "ground_state": {"method": "r²SCAN+rVV10", "program": "dft", "energy_above_hull_meV_per_atom": 272, "magnetic_order": "none"}, "notes_on_the_results": {"notes": ["More than 3.5 Å below the face, neighbouring atoms move 0.5 Å against each other as the slab relaxes, so it may no longer be a piece of this crystal. So its figures are unreliable, and none is given as a value.", "The remaining notes are on the crystal's structure and ground state.", "Its volume ends 6% smaller than in the measured structure from which it began. The calculation leaves out thermal and zero-point expansion."], "on_the_method": {"known_error": "None applies, since it gives no value."}}, "run_times": {"this_property": ["The learned potential PET-OMat, first guess at the structure, which DFT may not use (32 atoms): 21 s on 4 vCPUs (AMD EPYC).", "The learned potential PET-OMat, screening and relaxations of candidate slabs, 4 runs: from 4.7 min (at most 128 atoms, 1 face) to 12 min (at most 128 atoms, 15 faces) on 16 vCPUs, summing to 29 min.", "r²SCAN+rVV10 relaxation in a fixed cell, 5 runs (cell with vacuum): from 27 s (96 atoms, 6 k-points, 7 steps) to 3.4 min (192 atoms, 4 k-points, 19 steps) on 16 vCPUs, summing to 7.9 min.", "r²SCAN+rVV10 single point, 4 runs: from 15 s (32 atoms, 48 k-points) to 58 s (64 atoms, 12 k-points, cell with vacuum) on 4 vCPUs, summing to 2.4 min.", "r²SCAN+rVV10 single point, 6 runs: from 6 s (32 atoms, 54 k-points) to 70 s (192 atoms, 6 k-points, cell with vacuum) on 16 vCPUs, summing to 2.8 min.", "r²SCAN+rVV10 single point with band energies, 3 runs: from 10 s (32 atoms, 36 k-points, bands at 1 k-point) to 2.3 min (192 atoms, 6 k-points, bands at 17 k-points, cell with vacuum) on 16 vCPUs (Intel Xeon), summing to 3.9 min.", "HSE06 single point with band energies (32 atoms, 36 k-points, bands at 2 k-points): 37 s on 16 vCPUs (AMD EPYC).", "HSE06 single point, 2 runs (cell with vacuum): 63 s (64 atoms, 6 k-points) and 73 s (128 atoms, 2 k-points) on 16 vCPUs (Intel Xeon).", "Together these used 12 vCPU-hours.", "These runs were for 3 cuts of its faces together."]}}